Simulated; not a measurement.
{"material": "amorphous SiO₂/largely crystalline HfO₂ with an oxide layer of 75% Nb and 25% Mo", "family": "dipole layers between amorphous silica and largely crystalline hafnia", "design": {"dopant": "Mo", "codopant": "Nb", "share": 75}, "added_cations_1e14_per_cm2": {"Mo": 1.81, "Nb": 5.44}, "method": "Learned potentials made this structure. NEP89 quenched the two films, and PET-MAD relaxed them, and then, with every mass set to 25 u, melted the middle of the stack at 5000 K, held it at 3200 K for 4.5 ps, cooled it to 1400 K in 9 ps and then to 100 K, and relaxed it. r²SCAN at 500 eV (PAW, Γ point, dipole correction) then relaxed it for up to 12 steps, towards 0.12 eV/Å. Atoms tagged 0 stayed where the potentials put them, and those tagged 2 moved as one body. The undoped stacks' and crystalline oxides' values were calculated beforehand in the DFT code, with the same PAW files. A threshold shift is the vacuum step of a blank, which is the same stack with a layer of HfO₂, less this stack's.", "check_against_measurements": "This method missed its check: for six elements, differences between mean shifts were 0.32 V off, where 0.25 was allowed and predicting no change gives 0.44. That supports a large change's direction, and not its size. The other quantities are unchecked. No measured shift was compared for Mo. No measured shift was compared for Nb.", "limits": "There is no silicon channel, gate metal or fixed charge, and the layer was put at the interface by hand. The potentials have no explicit long-range electrostatics. PET-MAD's energies favour large dipoles more than r²SCAN's do, so it probably exaggerates differences between layers. The slab's free faces can set its gap. The melt's height is fixed by an assumed volume for each oxide, which the added thickness mostly repeats.", "note": "This is one small glass. Its step scatters from glass to glass by 0.6 to 1.2 V, depending on the layer, so only the mean of many is a prediction. A state's shares are as the DFT code divides it among the atoms, and another division would give other shares.", "zero_of_the_shifts": "The blank only adds HfO₂ to HfO₂, which should shift nothing, yet its vacuum step lies 0.26 ± 0.05 V from that of the stack with no layer, for an unknown cause. So the zero of these shifts is unsure by about that much, and those from the blank were mostly more negative than the measured ones. This layer's mean shift is negative from the blank and positive from the stack with no layer, so the calculation doesn't show which way it moves a threshold.", "threshold_shift_of_all_cells_V": {"mean": -0.178, "standard_error": 0.065, "cells": 124, "mean_from_the_stack_with_no_layer": 0.084}, "r2SCAN": {"vacuum_step_hafnia_less_silica_eV": -0.859, "slab_gap_eV": 2.964, "highest_filled_state_shares": {"O": 0.95, "Si": 0.0, "Hf": 0.05, "Nb": 0.0, "Mo": 0.0}, "lowest_empty_state_shares": {"O": 0.39, "Si": 0.01, "Hf": 0.01, "Nb": 0.15, "Mo": 0.43}, "threshold_shift_V": -0.563, "largest_force_left_eV_per_angstrom": 0.062, "dopants": {"Mo": {"effective_coordination_number": 3.86, "oxygen_bond_angstrom": 1.764, "share_of_its_oxygens_on_Si": 0.12, "share_of_its_oxygens_on_Hf": 0.25}, "Nb": {"effective_coordination_number": 4.71, "oxygen_bond_angstrom": 1.92, "share_of_its_oxygens_on_Si": 0.17, "share_of_its_oxygens_on_Hf": 0.62}}, "Si_O_Si_bridges": 45, "oxygens_on_one_Si": 6, "O_O_bonds": 0}, "structure_from_the_learned_potentials": {"cell_angstrom": [10.5, 10.5, 30.0], "elements": "O O Si O O O O O O Si Si O Si Si Si O O O Si O O O Si O O O Si Si O O Si O O O Si O Si O O Si O O O O O Si O Si O Si Si O O Si Si Si O O O O O Si O O O O Si Si O O O O Hf Hf O Hf O O Hf O Hf O O Hf Hf O Hf O Hf O O O O O O Hf O O O O O Hf O Hf O O Hf Hf O O Hf O O O O O O O O O Hf O O O O Hf O O Hf Hf Hf O O Hf O Hf Hf O O O O O Hf O O O O O Nb O Nb Nb O Nb O O O Mo O Nb O O O O O Mo O Nb O O O O O", "tags": "10000100011111010100010000011110100100011101110110011100100100010010101011121212111122212122221111112211112121212221212212112212111122222222112211111111111111111111111111111", "positions_angstrom": [[5.392, 4.45, 10.114], [2.27, 1.735, 8.356], [4.449, 5.534, 6.158], [8.019, 7.15, 5.166], [8.524, 3.012, 6.39], [1.158, 4.052, 10.079], [5.318, 6.712, 5.418], [0.569, 9.319, 8.606], [6.514, 10.289, 7.656], [2.644, 0.75, 9.588], [3.596, 8.948, 13.497], [5.732, 8.611, 9.67], [10.488, 0.754, 11.425], [1.866, 1.065, 13.583], [6.81, 8.898, 8.474], [0.419, 5.648, 13.223], [5.598, 1.404, 5.793], [8.326, 9.036, 9.092], [6.651, 0.181, 6.058], [6.735, 7.722, 7.364], [9.37, 0.597, 7.809], [2.791, 2.119, 12.805], [8.494, 4.187, 7.503], [1.124, 5.967, 8.281], [9.398, 8.479, 6.857], [2.342, 7.92, 7.135], [1.857, 1.486, 6.768], [10.077, 3.6, 10.111], [3.722, 1.646, 10.43], [2.836, 7.492, 13.398], [10.126, 6.079, 11.843], [7.057, 4.287, 8.203], [5.186, 6.671, 11.47], [2.818, 5.676, 6.064], [5.484, 4.293, 8.548], [0.385, 1.117, 12.963], [4.62, 2.615, 6.291], [8.17, 0.663, 5.621], [8.886, 5.684, 7.087], [5.63, 8.243, 11.263], [2.444, 10.08, 13.422], [7.33, 3.452, 14.06], [1.88, 10.378, 6.536], [4.542, 9.073, 12.17], [9.864, 2.107, 10.734], [1.575, 5.608, 9.782], [4.791, 5.529, 7.754], [4.367, 5.387, 10.942], [3.768, 4.213, 11.907], [1.972, 9.331, 7.77], [1.638, 6.504, 6.815], [9.239, 7.365, 12.227], [9.448, 9.994, 11.589], [8.554, 8.846, 12.412], [9.27, 1.555, 6.486], [6.573, 7.714, 5.744], [0.758, 6.577, 10.789], [0.367, 1.914, 6.209], [4.869, 4.063, 5.558], [5.393, 7.894, 19.812], [4.868, 2.918, 7.892], [9.285, 6.987, 6.204], [3.149, 9.836, 8.762], [9.414, 4.769, 11.108], [9.59, 3.572, 8.531], [6.321, 9.27, 5.271], [3.899, 2.575, 11.753], [9.541, 9.507, 8.113], [1.385, 0.44, 10.604], [3.066, 2.214, 5.971], [3.141, 5.886, 10.019], [0.346, 6.641, 5.813], [5.312, 3.889, 20.706], [8.392, 4.031, 20.843], [10.31, 0.495, 21.152], [3.236, 0.693, 23.297], [6.724, 10.332, 21.053], [8.486, 9.785, 22.818], [4.895, 9.696, 20.61], [6.735, 7.38, 24.832], [10.348, 1.615, 19.318], [8.837, 5.497, 19.265], [10.285, 8.427, 21.116], [3.223, 1.715, 19.223], [10.236, 5.941, 23.308], [3.232, 4.567, 24.782], [8.489, 3.276, 24.405], [1.477, 2.851, 19.11], [4.987, 8.528, 24.402], [1.036, 5.462, 19.08], [1.487, 7.057, 23.016], [4.984, 1.812, 23.011], [4.986, 7.059, 23.014], [3.234, 9.817, 24.765], [5.421, 2.204, 12.265], [8.632, 9.786, 20.583], [10.298, 5.696, 21.24], [10.182, 3.1, 20.805], [6.85, 2.932, 21.475], [8.209, 7.889, 19.858], [10.234, 7.379, 24.831], [3.236, 5.94, 23.308], [3.315, 0.517, 21.056], [1.498, 4.248, 20.672], [9.399, 9.583, 16.304], [6.972, 4.059, 19.235], [6.735, 5.943, 23.305], [10.145, 4.823, 17.62], [10.24, 2.126, 24.825], [4.857, 5.459, 19.385], [8.486, 8.531, 24.403], [6.633, 0.755, 14.465], [8.491, 4.535, 22.825], [1.49, 1.811, 23.006], [1.481, 9.783, 22.818], [8.955, 5.181, 15.976], [6.738, 9.823, 24.774], [1.412, 8.037, 19.206], [4.991, 9.784, 22.819], [10.241, 4.569, 24.782], [1.48, 9.582, 20.664], [3.236, 2.123, 24.832], [9.87, 9.927, 18.853], [2.895, 5.774, 21.135], [4.981, 4.533, 22.826], [4.985, 3.276, 24.406], [5.389, 2.101, 19.206], [6.736, 4.57, 24.776], [3.475, 6.947, 19.622], [6.771, 6.405, 19.353], [0.412, 8.827, 17.366], [3.38, 3.191, 20.656], [8.484, 7.06, 23.014], [10.238, 0.692, 23.298], [6.736, 2.129, 24.828], [1.486, 8.527, 24.403], [6.736, 0.694, 23.3], [3.238, 7.377, 24.834], [10.235, 9.821, 24.773], [8.487, 1.811, 23.012], [1.108, 4.033, 16.463], [6.611, 3.535, 16.685], [1.489, 3.276, 24.404], [1.486, 4.532, 22.823], [3.806, 7.476, 17.572], [8.228, 1.352, 19.575], [1.884, 1.641, 15.099], [4.586, 2.834, 14.886], [7.672, 9.965, 15.706], [3.435, 2.62, 17.343], [4.064, 9.127, 16.918], [7.098, 2.272, 18.323], [7.371, 0.99, 16.969], [1.764, 6.32, 14.4], [10.004, 7.077, 17.81], [2.947, 4.977, 14.946], [9.32, 3.034, 18.072], [7.14, 5.148, 16.034], [3.22, 8.488, 20.922], [10.125, 7.002, 19.81], [7.086, 8.63, 11.785], [8.285, 9.242, 13.955], [6.813, 5.598, 21.219], [1.086, 7.305, 15.724], [1.626, 0.41, 19.108], [6.032, 2.353, 14.005], [4.331, 10.211, 18.556], [2.652, 3.221, 15.839], [6.772, 6.32, 17.328], [6.355, 9.04, 16.503], [4.289, 9.084, 14.942], [2.273, 9.559, 16.773], [6.317, 5.779, 14.695]]}, "structure_after_r2SCAN": {"cell_angstrom": [10.5, 10.5, 30.0], "elements": "O O Si O O O O O O Si Si O Si Si Si O O O Si O O O Si O O O Si Si O O Si O O O Si O Si O O Si O O O O O Si O Si O Si Si O O Si Si Si O O O O O Si O O O O Si Si O O O O Hf Hf O Hf O O Hf O Hf O O Hf Hf O Hf O Hf O O O O O O Hf O O O O O Hf O Hf O O Hf Hf O O Hf O O O O O O O O O Hf O O O O Hf O O Hf Hf Hf O O Hf O Hf Hf O O O O O Hf O O O O O Nb O Nb Nb O Nb O O O Mo O Nb O O O O O Mo O Nb O O O O O", "tags": "10000100011111010100010000011110100100011101110110011100100100010010101011121212111122212122221111112211112121212221212212112212111122222222112211111111111111111111111111111", "positions_angstrom": [[5.424, 4.393, 10.113], [2.27, 1.735, 8.356], [4.449, 5.534, 6.158], [8.019, 7.15, 5.166], [8.524, 3.012, 6.39], [1.171, 4.033, 10.063], [5.318, 6.712, 5.418], [0.569, 9.319, 8.606], [6.514, 10.289, 7.656], [2.689, 0.751, 9.575], [3.656, 8.704, 13.439], [5.753, 8.562, 9.662], [10.555, 0.752, 11.401], [1.993, 0.828, 13.564], [6.81, 8.898, 8.474], [0.415, 5.539, 13.135], [5.598, 1.404, 5.793], [8.324, 9.034, 9.085], [6.651, 0.181, 6.058], [6.735, 7.722, 7.364], [9.37, 0.597, 7.809], [3.043, 1.858, 12.89], [8.494, 4.187, 7.503], [1.124, 5.967, 8.281], [9.398, 8.479, 6.857], [2.342, 7.92, 7.135], [1.857, 1.486, 6.768], [10.088, 3.594, 10.1], [3.795, 1.606, 10.414], [2.975, 7.216, 13.242], [10.148, 6.054, 11.787], [7.057, 4.287, 8.203], [5.273, 6.582, 11.462], [2.818, 5.676, 6.064], [5.484, 4.293, 8.548], [0.525, 1.041, 12.935], [4.62, 2.615, 6.291], [8.17, 0.663, 5.621], [8.886, 5.684, 7.087], [5.688, 8.166, 11.248], [2.454, 9.8, 13.405], [7.797, 2.829, 13.946], [1.88, 10.378, 6.536], [4.576, 8.98, 12.116], [9.912, 2.112, 10.753], [1.608, 5.581, 9.773], [4.791, 5.529, 7.754], [4.412, 5.294, 10.987], [3.863, 4.068, 11.93], [1.972, 9.331, 7.77], [1.638, 6.504, 6.815], [9.292, 7.36, 12.148], [9.507, 10.0, 11.473], [8.641, 8.847, 12.303], [9.27, 1.555, 6.486], [6.573, 7.714, 5.744], [0.796, 6.563, 10.759], [0.367, 1.914, 6.209], [4.869, 4.063, 5.558], [5.964, 7.455, 19.697], [4.868, 2.918, 7.892], [9.285, 6.987, 6.204], [3.149, 9.836, 8.762], [9.403, 4.78, 11.035], [9.59, 3.572, 8.531], [6.321, 9.27, 5.271], [4.062, 2.433, 11.79], [9.541, 9.507, 8.113], [1.44, 0.448, 10.581], [3.066, 2.214, 5.971], [3.174, 5.795, 10.074], [0.346, 6.641, 5.813], [5.857, 3.488, 20.668], [8.949, 3.55, 20.814], [10.875, 0.049, 21.09], [3.836, 0.236, 23.245], [7.296, 9.863, 20.977], [9.086, 9.328, 22.766], [5.46, 9.24, 20.542], [7.335, 6.923, 24.779], [10.913, 1.196, 19.283], [9.425, 5.029, 19.295], [10.848, 8.019, 21.084], [3.772, 1.269, 19.131], [10.836, 5.484, 23.256], [3.832, 4.11, 24.73], [9.089, 2.819, 24.352], [2.05, 2.428, 19.072], [5.587, 8.071, 24.35], [1.643, 5.062, 19.07], [2.087, 6.6, 22.964], [5.585, 1.354, 22.959], [5.586, 6.602, 22.961], [3.834, 9.36, 24.713], [5.595, 2.047, 12.235], [9.196, 9.345, 20.524], [10.943, 5.273, 21.209], [10.766, 2.674, 20.772], [7.385, 2.482, 21.4], [8.797, 7.449, 19.815], [10.834, 6.922, 24.779], [3.836, 5.483, 23.256], [3.901, 0.051, 21.007], [2.102, 3.805, 20.632], [9.593, 8.912, 16.235], [7.532, 3.642, 19.164], [7.335, 5.486, 23.253], [10.691, 4.407, 17.652], [10.84, 1.669, 24.773], [5.443, 5.023, 19.281], [9.086, 8.074, 24.351], [6.528, 0.429, 14.573], [9.091, 4.078, 22.773], [2.09, 1.354, 22.954], [2.082, 9.325, 22.766], [9.581, 4.693, 15.933], [7.338, 9.366, 24.722], [1.899, 7.631, 19.158], [5.591, 9.326, 22.767], [10.841, 4.112, 24.73], [2.077, 9.146, 20.627], [3.836, 1.666, 24.779], [10.342, 9.558, 18.729], [3.54, 5.301, 21.076], [5.582, 4.076, 22.774], [5.585, 2.819, 24.354], [5.955, 1.65, 19.109], [7.336, 4.112, 24.724], [4.041, 6.49, 19.529], [7.361, 5.972, 19.294], [0.755, 8.379, 17.269], [3.965, 2.73, 20.591], [9.085, 6.603, 22.962], [10.838, 0.234, 23.246], [7.336, 1.672, 24.775], [2.086, 8.069, 24.35], [7.336, 0.237, 23.247], [3.838, 6.92, 24.782], [10.835, 9.364, 24.721], [9.087, 1.354, 22.959], [1.745, 3.652, 16.659], [7.185, 3.136, 16.619], [2.089, 2.818, 24.352], [2.086, 4.074, 22.771], [4.222, 7.071, 17.488], [8.77, 0.964, 19.557], [2.042, 1.33, 15.109], [4.969, 2.859, 14.866], [7.961, 9.624, 15.69], [3.898, 2.008, 17.176], [4.401, 8.742, 16.843], [7.666, 1.884, 18.298], [7.942, 0.631, 16.864], [1.91, 6.01, 14.23], [10.5, 6.607, 17.812], [2.949, 4.562, 14.671], [9.869, 2.603, 18.03], [7.769, 4.722, 15.98], [3.797, 8.014, 20.843], [10.726, 6.572, 19.813], [7.134, 8.61, 11.773], [8.514, 9.312, 13.834], [7.389, 5.15, 21.156], [1.396, 6.964, 15.646], [2.158, -0.004, 19.119], [6.29, 2.053, 13.972], [4.774, 9.772, 18.5], [3.073, 2.794, 15.754], [7.413, 5.928, 17.248], [6.562, 8.722, 16.385], [4.424, 8.754, 14.845], [2.595, 9.177, 16.775], [7.014, 5.309, 14.582]]}, "run_times": ["melt and quench of 2 cells with the learned potential PET-MAD, 64 runs (173 atoms): 2,499 to 8,274 s each on 4 vCPUs (AMD EPYC, Intel Xeon).", "r²SCAN relaxation, 127 runs (173 atoms): 129 to 1,338 s each on 16 vCPUs (AMD EPYC, Intel Xeon).", "HSE06 single point, 4 runs (173 atoms): 445 to 1,099 s each on 16 vCPUs (AMD EPYC, Intel Xeon)."]}